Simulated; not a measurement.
{"material": "amorphous Zr₀.₆La₀.₄O₁.₈ on Si", "family": "amorphous insulators on silicon, germanium and other cubic channels", "design": {"channel": "Si", "host": "Zr", "guest": "La", "share": 0.4, "nitrogen": 0}, "what": "one cell of amorphous Zr₀.₆La₀.₄O₁.₈", "formula": "La14Zr21O63", "method": "Quenched from the melt with the learned potential PET-MAD, which also gave the vibrations, and relaxed with its cell in r²SCAN (our DFT code). The gap with vibrations is from one snapshot, so its difference from the gap at rest is noisy. A gap is at Γ. It passes over one filled level for every 20 anions, and up to as many empty ones that are spread over fewer than ten atoms. The optical permittivity is from r²SCAN in VASP.", "check_against_measurements": {"summary": "This method failed its check, against internal photoemission from one group on 12 channels and photoemission from seven groups on silicon. Between channels, a change in the insulator's conduction edge over the channel's valence edge was 0.68 eV off (root mean square), where 0.5 was allowed and predicting no change gives 0.70. A change of insulator was 0.69 eV off for electrons, against 0.64, and 0.87 for holes, against 0.92. Without silica, both were about twice as far off as predicting no change. Against internal photoemission, the conduction edges of insulators other than silica lay 0.5 eV too low on silicon, on average, and 0.5 eV too high on germanium. Barriers for holes were 0.7 eV too high on average, and Al₂O₃'s and HfO₂'s on silicon 0.9 to 2.3 eV too high. Nine of the alloy channels weren't compared, SiGe among them. The channel's gap, which the barrier for electrons subtracts, is unchecked, as are the density, the permittivity and the bonds.", "properties": {}}, "caveats": ["By our own rule, a cell is partly crystallised if its cations' strongest Bragg peak is over half a perfect crystal's. Glassy ones have 0.15 to 0.4 of it, and some lie between.", "The hybrid's gaps of these glasses can miss those of real films by about 2 eV either way. Silica's is 9.9 eV against a measured 8.9 (Afanas'ev and Stesmans, 2000)."], "quench_ps": 13.8, "partly_crystallised": false, "density_g_cm3": 5.427, "optical_permittivity_zz": 4.219, "gap_ev": {"r2scan": 4.225, "hse06": 5.273, "dielectric_dependent_pbe0": 5.915, "dielectric_dependent_pbe0_with_vibrations": 5.495}, "cations": {"La": {"anions_around": 7.357, "median_bond_angstrom": 2.517}, "Zr": {"anions_around": 6.19, "median_bond_angstrom": 2.107}}, "largest_force_left_ev_angstrom": 0.052, "structure_from_learned_potential": {"lattice_angstrom": [[11.429, 0.0, 0.0], [0.0, 11.429, 0.0], [0.0, 0.0, 11.429]], "sites_fractional": [["O", 0.4121, 0.8743, 0.1551], ["Zr", 0.9416, 0.2746, 0.5242], ["O", 0.4552, 0.6464, 0.2848], ["O", 0.7627, 0.2884, 0.1988], ["Zr", 0.6206, 0.3012, 0.112], ["Zr", 0.0291, 0.457, 0.9727], ["O", 0.9638, 0.0353, 0.9873], ["Zr", 0.1648, 0.8027, 0.6781], ["O", 0.983, 0.6318, 0.3897], ["O", 0.4384, 0.37, 0.4276], ["La", 0.1332, 0.0419, 0.4977], ["O", 0.2581, 0.3327, 0.2975], ["O", 0.6701, 0.4075, 0.7678], ["O", 0.091, 0.9797, 0.3027], ["O", 0.4633, 0.0009, 0.9307], ["La", 0.7194, 0.1248, 0.3532], ["La", 0.2612, 0.9807, 0.8747], ["Zr", 0.3832, 0.4841, 0.2925], ["O", 0.9635, 0.8007, 0.1679], ["Zr", 0.2274, 0.2487, 0.7517], ["O", 0.5253, 0.1545, 0.4509], ["O", 0.7206, 0.7114, 0.2271], ["Zr", 0.5043, 0.0283, 0.1044], ["La", 0.3001, 0.3508, 0.0352], ["O", 0.0412, 0.8965, 0.7836], ["O", 0.6344, 0.9098, 0.2987], ["O", 0.877, 0.2104, 0.7384], ["O", 0.4647, 0.3542, 0.1874], ["O", 0.5909, 0.1712, 0.9993], ["Zr", 0.9816, 0.5664, 0.5523], ["O", 0.6908, 0.981, 0.5277], ["O", 0.8276, 0.0474, 0.1999], ["La", 0.5331, 0.3354, 0.6112], ["O", 0.3091, 0.3765, 0.6407], ["O", 0.9084, 0.3122, 0.9482], ["O", 0.9673, 0.269, 0.3542], ["O", 0.5629, 0.1524, 0.2228], ["O", 0.2644, 0.5304, 0.4155], ["O", 0.7083, 0.6968, 0.5664], ["Zr", 0.5472, 0.7046, 0.647], ["Zr", 0.4869, 0.1712, 0.8483], ["La", 0.3036, 0.694, 0.0486], ["La", 0.6517, 0.8606, 0.8812], ["O", 0.6035, 0.1521, 0.7118], ["O", 0.1085, 0.8208, 0.5018], ["O", 0.5256, 0.8631, 0.7163], ["Zr", 0.5538, 0.764, 0.1936], ["O", 0.1942, 0.7683, 0.2582], ["Zr", 0.9582, 0.0565, 0.822], ["Zr", 0.7612, 0.1, 0.6426], ["O", 0.9277, 0.094, 0.5456], ["O", 0.5475, 0.6851, 0.0421], ["O", 0.3749, 0.1516, 0.7038], ["O", 0.6274, 0.6667, 0.8135], ["O", 0.1192, 0.2459, 0.5927], ["O", 0.8583, 0.8599, 0.3659], ["O", 0.4826, 0.5388, 0.6913], ["Zr", 0.411, 0.2089, 0.3251], ["La", 0.2735, 0.5536, 0.7554], ["O", 0.0831, 0.6316, 0.6718], ["O", 0.6413, 0.4466, 0.0114], ["O", 0.8929, 0.5292, 0.876], ["La", 0.0228, 0.7926, 0.9696], ["O", 0.6377, 0.9144, 0.0821], ["O", 0.171, 0.3863, 0.8553], ["O", 0.2897, 0.1753, 0.4543], ["O", 0.1046, 0.3418, 0.0945], ["La", 0.3191, 0.7402, 0.4278], ["Zr", 0.8346, 0.3804, 0.794], ["O", 0.3196, 0.9447, 0.3895], ["O", 0.238, 0.7694, 0.8434], ["O", 0.1934, 0.8982, 0.0511], ["O", 0.125, 0.6082, 0.9741], ["O", 0.8143, 0.7903, 0.9996], ["Zr", 0.5495, 0.5146, 0.8678], ["O", 0.3209, 0.711, 0.6274], ["Zr", 0.2363, 0.3479, 0.4833], ["O", 0.2528, 0.9516, 0.6499], ["Zr", 0.2454, 0.9471, 0.2222], ["O", 0.3819, 0.5407, 0.9289], ["O", 0.2716, 0.5231, 0.1606], ["O", 0.3446, 0.1004, 0.1826], ["O", 0.8907, 0.4333, 0.6261], ["O", 0.31, 0.1854, 0.9162], ["Zr", 0.8008, 0.8783, 0.1774], ["La", 0.7756, 0.5973, 0.0618], ["Zr", 0.0275, 0.8025, 0.3336], ["La", 0.4513, 0.998, 0.565], ["O", 0.9477, 0.515, 0.1219], ["La", 0.0814, 0.4687, 0.2679], ["O", 0.5178, 0.7957, 0.4867], ["O", 0.069, 0.4336, 0.4855], ["O", 0.7971, 0.9864, 0.7755], ["O", 0.754, 0.2484, 0.5285], ["La", 0.9423, 0.1979, 0.1247], ["O", 0.4666, 0.3428, 0.8451], ["Zr", 0.7008, 0.8268, 0.4458], ["O", 0.1212, 0.1181, 0.7925]]}, "structure_after_r2scan": {"lattice_angstrom": [[11.54, 0.053, 0.233], [0.053, 11.493, -0.075], [0.233, -0.075, 11.237]], "sites_fractional": [["O", 0.4109, 0.8604, 0.1667], ["Zr", 0.9247, 0.2663, 0.5293], ["O", 0.4695, 0.643, 0.3064], ["O", 0.7533, 0.2837, 0.1737], ["Zr", 0.6189, 0.2887, 0.0766], ["Zr", 0.0287, 0.4548, 0.9725], ["O", 0.0089, 0.0619, 0.9773], ["Zr", 0.1674, 0.8087, 0.6853], ["O", 0.9758, 0.6574, 0.4062], ["O", 0.4634, 0.3668, 0.409], ["La", 0.1409, 0.0507, 0.5196], ["O", 0.2789, 0.3362, 0.283], ["O", 0.658, 0.3936, 0.7439], ["O", 0.0954, 0.9893, 0.3168], ["O", 0.4312, 0.0044, 0.9397], ["La", 0.7174, 0.1236, 0.3425], ["La", 0.2253, 0.0013, 0.8966], ["Zr", 0.4023, 0.4837, 0.2888], ["O", 0.9651, 0.8031, 0.1786], ["Zr", 0.2213, 0.2607, 0.739], ["O", 0.519, 0.1472, 0.4492], ["O", 0.7196, 0.7159, 0.2506], ["Zr", 0.5056, 0.0188, 0.1039], ["La", 0.3034, 0.363, 0.0377], ["O", 0.0451, 0.9019, 0.7895], ["O", 0.6334, 0.918, 0.2922], ["O", 0.8512, 0.2134, 0.755], ["O", 0.481, 0.3677, 0.1629], ["O", 0.6006, 0.1348, 0.9867], ["Zr", 0.9799, 0.5606, 0.5516], ["O", 0.6879, 0.9755, 0.5286], ["O", 0.8265, 0.0443, 0.1747], ["La", 0.535, 0.3144, 0.5924], ["O", 0.2907, 0.3854, 0.6216], ["O", 0.9208, 0.3144, 0.9483], ["O", 0.9231, 0.2298, 0.3608], ["O", 0.5581, 0.1534, 0.2108], ["O", 0.2688, 0.5301, 0.4108], ["O", 0.7073, 0.6976, 0.5637], ["Zr", 0.5455, 0.6998, 0.645], ["Zr", 0.4739, 0.1607, 0.855], ["La", 0.3152, 0.7002, 0.0358], ["La", 0.6704, 0.8493, 0.8727], ["O", 0.591, 0.1234, 0.7173], ["O", 0.1082, 0.8391, 0.5159], ["O", 0.5344, 0.8544, 0.7232], ["Zr", 0.5555, 0.7586, 0.2002], ["O", 0.1824, 0.7642, 0.2746], ["Zr", 0.9581, 0.0706, 0.816], ["Zr", 0.7532, 0.0868, 0.6492], ["O", 0.9313, 0.0908, 0.578], ["O", 0.5586, 0.6562, 0.0599], ["O", 0.3845, 0.1889, 0.6945], ["O", 0.6274, 0.6559, 0.8121], ["O", 0.103, 0.2636, 0.5805], ["O", 0.8517, 0.8852, 0.3665], ["O", 0.4835, 0.5303, 0.687], ["Zr", 0.4116, 0.2088, 0.3217], ["La", 0.2773, 0.5563, 0.7422], ["O", 0.0925, 0.6304, 0.6552], ["O", 0.688, 0.4276, 0.9674], ["O", 0.8978, 0.5323, 0.8796], ["La", 0.027, 0.7842, 0.9769], ["O", 0.6293, 0.8934, 0.0735], ["O", 0.1695, 0.3971, 0.8496], ["O", 0.2816, 0.1861, 0.4487], ["O", 0.1064, 0.3582, 0.1028], ["La", 0.3195, 0.7392, 0.4282], ["Zr", 0.8183, 0.3834, 0.8102], ["O", 0.3189, 0.944, 0.3997], ["O", 0.2221, 0.7557, 0.8508], ["O", 0.196, 0.889, 0.0647], ["O", 0.1226, 0.6067, 0.0171], ["O", 0.821, 0.7834, 0.0049], ["Zr", 0.5541, 0.5022, 0.8568], ["O", 0.3324, 0.7185, 0.63], ["Zr", 0.2168, 0.3578, 0.4635], ["O", 0.2629, 0.9538, 0.6706], ["Zr", 0.248, 0.945, 0.2331], ["O", 0.3846, 0.5367, 0.9157], ["O", 0.295, 0.5397, 0.1596], ["O", 0.3439, 0.0911, 0.1843], ["O", 0.89, 0.4279, 0.6341], ["O", 0.2924, 0.196, 0.9027], ["Zr", 0.7995, 0.8777, 0.1752], ["La", 0.7715, 0.5875, 0.0691], ["Zr", 0.0193, 0.8264, 0.3509], ["La", 0.4583, 0.9901, 0.5731], ["O", 0.936, 0.5118, 0.1299], ["La", 0.0962, 0.5441, 0.2435], ["O", 0.5206, 0.7978, 0.4864], ["O", 0.0514, 0.4368, 0.445], ["O", 0.8053, 0.9813, 0.7845], ["O", 0.7418, 0.231, 0.5357], ["La", 0.9467, 0.2124, 0.1354], ["O", 0.4902, 0.3237, 0.9169], ["Zr", 0.6991, 0.8202, 0.4378], ["O", 0.1165, 0.1239, 0.7563]]}, "run_times": ["r²SCAN and HSE06 on the channel's crystal in our DFT code (8 atoms): 26 s on 16 vCPUs (Intel Xeon).", "melt, quench and vibrations of the glass with PET-MAD, 6 runs (98 atoms): 708 to 824 s each on 4 vCPUs (Intel Xeon).", "r²SCAN relaxation of the glass in our DFT code, 6 runs (98 atoms): 171 to 575 s each on 16 vCPUs (AMD EPYC, Intel Xeon).", "levels of the glass in our DFT code, once with HSE06 and twice with dielectric-dependent PBE0, 6 runs (98 atoms): 228 to 655 s each on 16 vCPUs (AMD EPYC, Intel Xeon).", "melt and quench of the insulator on the channel with PET-MAD, 10 runs (216 atoms): 829 to 1,360 s each on 16 vCPUs (AMD EPYC, Intel Xeon).", "r²SCAN relaxation of the stack in our DFT code, 10 runs (216 atoms): 120 to 370 s each on 16 vCPUs (AMD EPYC, Intel Xeon)."]}